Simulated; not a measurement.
{"formula": "Sc3CuO", "space_group": "Cmcm", "property": "electron–phonon coupling and superconductivity", "method": {"name": "Harmonic phonons and their coupling to the electrons by linear response in r²SCAN, without spin–orbit coupling, and then the isotropic Eliashberg equations, with an assumed μ* of 0.13, the conventional value (arXiv:cond-mat/9604124), which we take at the phonons' root mean square energy", "program": "dft", "known_error": "In our tests on 39 superconductors it gave 0.3 to 5.5 times the measured transition temperature, and typically 1.3 times, on 20 its λ was typically 1.5 times the value inferred from experiment, and a few metals that hardly superconduct, or don't, got transitions of up to 12 K."}, "notes": ["The mesh of phonons stands for a supercell 11 Å wide. The electrons' smearing of 0.4 eV, with which the phonons were calculated, can hide a weak charge-density wave. For the sums over the Fermi surface, the phonons and their coupling were interpolated onto a much denser mesh.", "With an eighth of the points on the mesh for the Fermi surface, λ comes out within 1%, and the transition within 0.1 K. The full mesh's density of states is within 3% of the converged one. The phonons' own mesh wasn't refined. At q = (0, 0, 0.5), q = (0, 1, 0), q = (0.5, 0.5, 0) and q = (0.5, 0.5, 0.5) in the reciprocal axes of the cell that is given, where a distortion would double the primitive cell, the phonons are merely interpolated, so an instability there could be missed.", "Spin fluctuations are left out, and if they are strong here they would lower the transition, or remove it.", "Our own script gets the gap at 0 K, which is Δ and not 2Δ, from the isotropic transition by Mitrović's fit, the coherence length from that gap, and the penetration depth from λ and the plasma energy, as means over directions for a crystal without defects.", "The remaining notes are on the crystal's structure and ground state.", "r²SCAN binds monovalent Cu in oxides too weakly against divalent Cu and the metal, by about 0.1 eV for each Cu atom in our test against measurement. So it makes Cu₂O unstable against CuO and Cu, though the real one is stable."], "caution": "The crystal's structure or ground state is in some doubt; see the notes after the results.", "structure": {"cell": {"a": 3.29, "b": 11.266, "c": 8.659}, "sites": [["Sc", "4c", 0, 0.0579, 0.25], ["Sc", "8f", 0, 0.3713, 0.06], ["Cu", "4c", 0, 0.7477, 0.25], ["O", "4a", 0, 0, 0]], "relaxed_in": "r²SCAN", "starting_structure": "a calculated one from the Alexandria database"}, "values": {"electron_phonon_coupling_lambda": 0.51, "lambda_by_the_element_that_moves": {"Sc": 0.3, "Cu": 0.16, "O": 0.05}, "three_lowest_branches_share_of_lambda_percent": 23, "most_strongly_coupled_share_of_the_zone_that_gives_half_of_lambda_percent": 41, "superconducting_temperature_K": 1.6, "superconducting_temperature_at_other_mu_star_K": {"0.10": 2.8, "0.16": 0.86}, "superconducting_temperature_anisotropic_K": 1.9, "superconducting_temperature_by_mcmillans_formula_K": 1.9, "superconducting_temperature_by_allen_and_dynes_formula_K": 1.9, "superconducting_gap_meV": 0.25, "gap_spread_percent": 40, "london_penetration_depth_nm": 100, "coherence_length_nm": 110, "sommerfeld_coefficient_with_phonon_enhancement_mJ_per_K2_per_mol_of_formula_units": 17, "states_of_both_spins_at_fermi_level_per_eV_per_atom": 0.95, "plasma_energy_eV": 2.4, "root_mean_square_fermi_speed_1e6_m_per_s": 0.19, "coupling_weighted_logarithmic_mean_phonon_energy_meV": 20, "coupling_weighted_root_mean_square_phonon_energy_meV": 24, "lambda_times_mean_square_phonon_energy_meV2": 300, "phonon_energy_below_which_half_of_lambda_lies_meV": 21, "highest_phonon_energy_meV": 48}, "ground_state": {"method": "r²SCAN", "program": "dft", "energy_above_hull_meV_per_atom": 60, "magnetic_order": "none"}, "notes_on_the_results": {"notes": ["The anisotropic transition temperature is from equations that let the gap vary over the Fermi surface, and follow the density of states away from the Fermi level. At a quarter of that temperature, the middle 90% of the states at the Fermi level have gaps of 0.22 to 0.33 meV, a spread of 40% of their mean.", "The remaining notes are on the crystal's structure and ground state.", "The crystal lies 60 meV per atom above another structure of this formula, one from our own calculations in space group R-3c."]}, "run_times": {"this_property": ["r²SCAN single point, 2 runs (10 atoms): 5 s (81 k-points) and 37 s (600 k-points) on 4 vCPUs.", "r²SCAN relaxation (10 atoms, 288 k-points, 3 steps): 16 s on 4 vCPUs (Intel Xeon 6975P-C).", "r²SCAN DFPT electron–phonon coupling with its ground state, Boltzmann resistivity and Eliashberg equations (10 atoms, 270 k-points, 10-point q-mesh, 5,120-point fine k- and q-mesh): 75 min on 60 vCPUs (Intel Xeon).", "Together these used 75 vCPU-hours."]}}